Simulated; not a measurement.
{"formula": "TlBaVS4", "space_group": "P2_1/m", "property": "electric field gradients and quadrupole couplings", "method": {"name": "r²SCAN+rVV10", "program": "dft", "known_error": "In our tests on 74 crystals, 83 quadrupole couplings of various elements lay typically 10% from the measured ones, and within 25% four times in five, though small ones can be far off."}, "notes": ["The gradients are for atoms at rest. Vzz is the tensor's principal value of largest size. A coupling is the size of eQVzz/h, for the isotope's tabulated quadrupole moment Q (Stone, IAEA, INDC(NDS)-0833, 2021). A site's number counts its element's sites in the structure's order.", "Spin–orbit coupling is left out, which can move the gradients at and beside Tl. In our tests it moved some heavy elements' by next to nothing, and Bi's in Bi₂Se₃ by over half.", "We haven't compared a gradient at Tl with measurement, so the known error doesn't cover it.", "The remaining notes are on the crystal's structure and ground state.", "The gap in r²SCAN+rVV10 is typically 20 to 30% too narrow, by our tests."], "caution": "Some of these results are doubtful; see the notes after them.", "values": {"sites": {"Tl": {"Vzz_1e21_V_per_m2": 1.94, "asymmetry": 0.55}, "Ba": {"Vzz_1e21_V_per_m2": -6.48, "asymmetry": 0.57, "isotope": "137Ba", "quadrupole_coupling_size_MHz": 37.0, "highest_NQR_line_MHz": 19.4}, "V": {"Vzz_1e21_V_per_m2": -1.58, "asymmetry": 0.15, "Vzz_axis": "at 22° to its shortest bond (to S)", "isotope": "51V", "quadrupole_coupling_size_MHz": 1.99, "highest_NQR_line_MHz": 0.425}, "S1": {"Vzz_1e21_V_per_m2": 1.2, "asymmetry": 0.41, "isotope": "33S", "quadrupole_coupling_size_MHz": 2.01, "highest_NQR_line_MHz": 1.03}, "S2": {"Vzz_1e21_V_per_m2": -0.9, "asymmetry": 0.06, "isotope": "33S", "quadrupole_coupling_size_MHz": 1.5, "highest_NQR_line_MHz": 0.752}, "S3": {"Vzz_1e21_V_per_m2": -0.86, "asymmetry": 0.93, "isotope": "33S", "quadrupole_coupling_size_MHz": 1.44, "highest_NQR_line_MHz": 0.819}}}, "structure": {"cell": {"a": 6.699, "b": 6.687, "c": 8.938, "beta": 108.2}, "sites": [["Tl", "2e", 0.1961, 0.25, 0.425], ["Ba", "2e", 0.2774, 0.25, 0.9676], ["V", "2e", 0.682, 0.25, 0.7819], ["S", "2e", 0.8363, 0.25, 0.0347], ["S", "2e", 0.9023, 0.25, 0.6544], ["S", "4f", 0.5205, 0.0034, 0.2785]], "relaxed_in": "r²SCAN+rVV10", "starting_structure": "a calculated one from the Alexandria database"}, "ground_state": {"method": "r²SCAN+rVV10", "program": "dft", "energy_above_hull_meV_per_atom": 0, "magnetic_order": "none"}, "notes_on_the_results": {"notes": ["By Löwdin's projections, V's d orbitals hold 3.72 electrons, and dxy + dx²−y² − (dxz + dyz)/2 − dz² is −0.08, with z along the axis of Vzz. These counts move charge from anions to cations, so they compare only between sites with like neighbours, and to about 0.03 electron. A positive imbalance makes Vzz more positive, but uneven p orbitals, which aren't counted, often outweigh it.", "Where the asymmetry is near 1, Vzz's sign and axis say little."]}, "run_times": {"this_property": ["r²SCAN+rVV10 single point with electric field gradients (14 atoms, 96 k-points): 5 s on 16 vCPUs (AMD EPYC).", "r²SCAN+rVV10 single point (14 atoms, 96 k-points): 22 s on 16 vCPUs (Intel Xeon).", "Together these used 7.2 vCPU-minutes."]}}